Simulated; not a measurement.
{"series": "Light impurities in Ta, at vacancies", "what_changes": "the guest", "about": "These values are gathered from the members' own records, and the series may have further members that aren't given here. A pair of members is compared in the methods that have both. The methods disagree on it if two put it in opposite orders, each by more than any stated margin, and it's otherwise too close to tell if one is within that margin. Signs are counted likewise. A percentage is null where the mean size is within the margin. Agreement between methods doesn't show that they're right.", "quantities": [{"quantity": "the static solution energy from the guest's element, with the removed atom going to its own pure element, in eV", "methods_and_checks": [{"for": ["H"], "about": "Calculated in VASP, in an ideal crystal, at r²SCAN's structures, which began from learned potentials' searches. The other methods are single points. A check against measurements of hydrogen in metals met our marks for the heats of solution, solubilities and vacancies' binding or dissociation energies."}, {"for": ["He"], "about": "Calculated in VASP, in an ideal crystal, at r²SCAN's structures, which began from learned potentials' searches. The other methods are single points. A check against measurements of helium in metals had too few cases for a verdict."}, {"for": ["B", "C", "N", "O"], "about": "Calculated in VASP, in an ideal crystal, at r²SCAN's structures, which began from learned potentials' searches. The other methods are single points. A check against measurements of B, C, N or O in metals missed our marks for the heats of solution."}, {"for": ["F", "P", "S", "Cl", "Ar", "Br", "I"], "about": "Calculated in VASP, in an ideal crystal, at r²SCAN's structures, which began from learned potentials' searches. The other methods are single points. We found no sound measurement for this sort of guest and host, so these values are unchecked."}], "members": [{"member": "H", "note": "The guest's element is taken as H₂ gas.", "r²SCAN": 2.3, "r²SCAN+rVV10": 2.37, "PBEsol": 2.34, "RPBE": 2.33}, {"member": "He", "note": "The guest's element is taken as He gas.", "r²SCAN": 4.95, "r²SCAN+rVV10": 5.05, "PBEsol": 4.92, "RPBE": 4.75}, {"member": "B", "note": "The guest's element is taken as α-rhombohedral B.", "r²SCAN": 1.83, "r²SCAN+rVV10": 1.85, "PBEsol": 1.92, "RPBE": 1.83}, {"member": "C", "note": "The guest's element is taken as diamond, which is not its standard state.", "r²SCAN": 1.38, "r²SCAN+rVV10": 1.5, "PBEsol": 1.82, "RPBE": 1.39}, {"member": "N", "note": "The guest's element is taken as N₂ gas.", "r²SCAN": -0.18, "r²SCAN+rVV10": -0.22, "PBEsol": 0.06, "RPBE": 0.4}, {"member": "O", "note": "The guest's element is taken as O₂ gas.", "r²SCAN": -1.97, "r²SCAN+rVV10": -2.0, "PBEsol": -1.63, "RPBE": -1.32}, {"member": "F", "note": "The guest's element is taken as F₂ gas.", "r²SCAN": -0.66, "r²SCAN+rVV10": -0.66, "PBEsol": -0.2, "RPBE": -0.08}, {"member": "P", "note": "The guest's element is taken as P₂ gas, which is not its standard state.", "r²SCAN": -1.55, "r²SCAN+rVV10": -1.75, "PBEsol": -1.65, "RPBE": -1.0}, {"member": "S", "note": "The guest's element is taken as S₂ gas, which is not its standard state.", "r²SCAN": -0.53, "r²SCAN+rVV10": -0.69, "PBEsol": -0.69, "RPBE": -0.14}, {"member": "Cl", "note": "The guest's element is taken as Cl₂ gas.", "r²SCAN": 1.48, "r²SCAN+rVV10": 1.34, "PBEsol": 1.45, "RPBE": 1.9}, {"member": "Ar", "note": "The guest's element is taken as Ar gas.", "r²SCAN": 7.28, "r²SCAN+rVV10": 7.17, "PBEsol": 7.08, "RPBE": 7.52}, {"member": "Br", "note": "The guest's element is taken as Br₂ gas, which is not its standard state.", "r²SCAN": 2.03, "r²SCAN+rVV10": 1.84, "PBEsol": 1.86, "RPBE": 2.39}, {"member": "I", "note": "The guest's element is taken as I₂ gas, which is not its standard state. Its own record lists a doubt.", "r²SCAN": 1.94, "r²SCAN+rVV10": 1.67, "PBEsol": 1.67, "RPBE": 2.37}], "agreement": {"margin": 0.03, "all methods": {"on_each_member's_sign": {"agree": 12, "disagree": 1}, "on_each_pair's_order": {"agree": 68, "disagree": 8, "too_close_to_tell": 2}}, "r²SCAN+rVV10 against r²SCAN": {"on_each_member's_sign": {"agree": 13, "disagree": 0}, "on_each_pair's_order": {"agree": 74, "disagree": 2, "too_close_to_tell": 2}, "mean_difference": -0.0638, "mean_absolute_difference_as_percent_of_the_mean_size": 5.2, "mean_absolute_difference_in_changes_between_members_as_percent_of_their_mean_size": 5.2}, "PBEsol against r²SCAN": {"on_each_member's_sign": {"agree": 12, "disagree": 1}, "on_each_pair's_order": {"agree": 72, "disagree": 5, "too_close_to_tell": 1}, "mean_difference": 0.05, "mean_absolute_difference_as_percent_of_the_mean_size": 9.2, "mean_absolute_difference_in_changes_between_members_as_percent_of_their_mean_size": 10.0}, "RPBE against r²SCAN": {"on_each_member's_sign": {"agree": 12, "disagree": 1}, "on_each_pair's_order": {"agree": 73, "disagree": 4, "too_close_to_tell": 1}, "mean_difference": 0.311, "mean_absolute_difference_as_percent_of_the_mean_size": 15.8, "mean_absolute_difference_in_changes_between_members_as_percent_of_their_mean_size": 10.9}}}, {"quantity": "the static binding energy of an interstitial guest to the vacancy, positive where they attract, in eV", "methods_and_checks": [{"for": ["H"], "about": "Calculated in VASP, in an ideal crystal, at r²SCAN's structures, which began from learned potentials' searches. The other methods are single points. A check against measurements of hydrogen in metals met our marks for the heats of solution, solubilities and vacancies' binding or dissociation energies."}, {"for": ["He"], "about": "Calculated in VASP, in an ideal crystal, at r²SCAN's structures, which began from learned potentials' searches. The other methods are single points. A check against measurements of helium in metals had too few cases for a verdict."}, {"for": ["B", "C", "N", "O"], "about": "Calculated in VASP, in an ideal crystal, at r²SCAN's structures, which began from learned potentials' searches. The other methods are single points. A check against measurements of B, C, N or O in metals missed our marks for the heats of solution."}, {"for": ["F", "P", "S", "Cl", "Ar", "Br", "I"], "about": "Calculated in VASP, in an ideal crystal, at r²SCAN's structures, which began from learned potentials' searches. The other methods are single points. We found no sound measurement for this sort of guest and host, so these values are unchecked."}], "members": [{"member": "H", "r²SCAN": 0.29, "r²SCAN+rVV10": 0.3, "PBEsol": 0.35, "RPBE": 0.28}, {"member": "He", "r²SCAN": 1.5, "r²SCAN+rVV10": 1.5, "PBEsol": 1.63, "RPBE": 1.76}, {"member": "B", "r²SCAN": 1.16, "r²SCAN+rVV10": 1.28, "PBEsol": 1.5, "RPBE": 1.03}, {"member": "C", "r²SCAN": 0.44, "r²SCAN+rVV10": 0.45, "PBEsol": 0.47, "RPBE": 0.41}, {"member": "N", "r²SCAN": 0.32, "r²SCAN+rVV10": 0.33, "PBEsol": 0.38, "RPBE": 0.3}, {"member": "O", "r²SCAN": 0.88, "r²SCAN+rVV10": 0.89, "PBEsol": 1.03, "RPBE": 0.92}, {"member": "F", "r²SCAN": 1.87, "r²SCAN+rVV10": 1.91, "PBEsol": 2.13, "RPBE": 1.96}, {"member": "P", "r²SCAN": 3.77, "r²SCAN+rVV10": 3.95, "PBEsol": 4.21, "RPBE": 3.53}, {"member": "S", "r²SCAN": 2.56, "r²SCAN+rVV10": 2.67, "PBEsol": 2.92, "RPBE": 2.52}, {"member": "Cl", "r²SCAN": 3.05, "r²SCAN+rVV10": 3.13, "PBEsol": 3.34, "RPBE": 3.1}, {"member": "Ar", "r²SCAN": 4.41, "r²SCAN+rVV10": 4.48, "PBEsol": 4.58, "RPBE": 4.52}, {"member": "Br", "r²SCAN": 4.78, "r²SCAN+rVV10": 4.93, "PBEsol": 5.18, "RPBE": 4.74}, {"member": "I", "note": "Its own record lists a doubt.", "r²SCAN": 7.43, "r²SCAN+rVV10": 7.62, "PBEsol": 7.82, "RPBE": 7.15}], "agreement": {"margin": 0.03, "all methods": {"on_each_member's_sign": {"agree": 13, "disagree": 0}, "on_each_pair's_order": {"agree": 77, "disagree": 0, "too_close_to_tell": 1}}, "r²SCAN+rVV10 against r²SCAN": {"on_each_member's_sign": {"agree": 13, "disagree": 0}, "on_each_pair's_order": {"agree": 77, "disagree": 0, "too_close_to_tell": 1}, "mean_difference": 0.0754, "mean_absolute_difference_as_percent_of_the_mean_size": 3.0, "mean_absolute_difference_in_changes_between_members_as_percent_of_their_mean_size": 3.3}, "PBEsol against r²SCAN": {"on_each_member's_sign": {"agree": 13, "disagree": 0}, "on_each_pair's_order": {"agree": 77, "disagree": 0, "too_close_to_tell": 1}, "mean_difference": 0.237, "mean_absolute_difference_as_percent_of_the_mean_size": 9.5, "mean_absolute_difference_in_changes_between_members_as_percent_of_their_mean_size": 7.1}, "RPBE against r²SCAN": {"on_each_member's_sign": {"agree": 13, "disagree": 0}, "on_each_pair's_order": {"agree": 77, "disagree": 0, "too_close_to_tell": 1}, "mean_difference": -0.0185, "mean_absolute_difference_as_percent_of_the_mean_size": 4.1, "mean_absolute_difference_in_changes_between_members_as_percent_of_their_mean_size": 6.7}}}]}